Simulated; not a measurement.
{"formula": "Ba3CuTc2O9", "space_group": "C2/m", "property": "relaxed structure and formation energy", "method": {"name": "r²SCAN", "program": "dft", "known_error": "On oxides and halides in our tests, it missed measured formation enthalpies by 0.07 eV per atom and volumes by 1% on average. Its competing phases and elements may have used any of our builds. Put on one zero, their energies agreed within 0.13 meV per atom in nine of ten, but about one magnetic run in fifty ended in another state."}, "notes": ["A learned potential took the relaxation's first steps, and DFT finished it. No distortion of lower symmetry was looked for, except any that an order of spins or orbitals brings, so the crystal may be unstable against one.", "The hull is built from a list of measured and predicted phases of these elements, in the same method. Most of those were relaxed by a learned potential and then loosely by DFT, which in a few left the potential's cell as it was.", "In our tests the cohesive energies of 22 transition metals missed by 0.4 eV per atom on average, and a compound carries its elements' errors in proportion.", "The density takes Tc's mass number as 98.", "A label such as Ba1 counts that element's sites, in the structure's order.", "The formation energy is relative to bcc Ba, fcc Cu, hcp Tc and O₂ molecules.", "Our list of phases has no other structure of this formula, so none was compared.", "r²SCAN binds monovalent Cu in oxides too weakly against divalent Cu and the metal, by about 0.1 eV for each Cu atom in our test against measurement. So it makes Cu₂O unstable against CuO and Cu, though the real one is stable.", "Technetium has no stable isotope, so this crystal is radioactive.", "Without a U, r²SCAN can turn an insulating oxide or halide with moments into a metal.", "r²SCAN can give a metal moments that are too large, or that the real one lacks, and can choose the wrong order."], "caution": "Some of these results are doubtful; see the notes after them.", "structure": {"cell": {"a": 10.072, "b": 5.624, "c": 7.048, "beta": 93}, "sites": [["Ba", "2a", 0, 0, 0], ["Ba", "4i", 0.3326, 0, 0.6645], ["Cu", "2c", 0, 0, 0.5], ["Tc", "4i", 0.3363, 0, 0.1709], ["O", "2b", 0, 0.5, 0], ["O", "4e", 0.25, 0.25, 0], ["O", "4i", 0.187, 0, 0.3194], ["O", "8j", 0.0778, 0.2566, 0.6834]], "relaxed_in": "r²SCAN", "before_relaxation": {"source": "a calculated one from the Alexandria database", "space_group": "P-3m1", "cell": {"a": 5.773, "c": 7.149}, "sites": [["Ba", "1a", 0, 0, 0], ["Ba", "2d", "1/3", "2/3", 0.3424], ["Cu", "1b", 0, 0, 0.5], ["Tc", "2d", "1/3", "2/3", 0.8344], ["O", "3e", 0.5, 0, 0], ["O", "6i", 0.1746, 0.8254, 0.6847]]}}, "values": {"formation_energy_eV_per_atom": -2.206, "energy_above_hull_meV_per_atom": 17, "cohesive_energy_eV_per_atom": 5.41, "band_gap_eV": 0.0, "states_at_fermi_level_per_eV_per_atom": 0.38, "unenhanced_sommerfeld_coefficient_mJ_per_K2_per_mol_of_atoms": 0.89, "density_g_per_cm3": 6.79, "volume_Å3_per_atom": 13.29, "magnetic_order": "antiferromagnetic", "kind_of_order_is_decided_in_this_method": false, "net_moment_μB_per_formula_unit": 0.0, "dimensions_of_bonding": 3, "is_polar": false, "nearest_neighbours_Å": {"Tc–O": 1.88, "Cu–O": 2.06, "Ba–O": 2.77}, "neighbours": {"Ba1": "12 O at 2.80 to 2.88 Å [BaO₁₂ cuboctahedron]", "Ba2": "12 O at 2.77 to 2.99 Å [BaO₁₂ cuboctahedron]", "Cu": "6 O (4 at 2.06 and 2 at 2.33 Å) [CuO₆ octahedron, uneven bonds]", "Tc": "6 O at 1.88 to 2.09 Å [TcO₆ octahedron, uneven bonds]", "O1 and O2": "2 Tc at 2.02 to 2.09 Å (180° apart) and 4 Ba at 2.81 to 2.91 Å", "O3": "1 Tc at 1.88 Å, 1 Cu at 2.33 Å (Tc–O–Cu 179°) and 4 Ba (1 at 2.77, 2 at 2.82 and 1 at 2.86 Å)", "O4": "1 Tc at 1.89 Å, 1 Cu at 2.06 Å (Tc–O–Cu 173°) and 4 Ba at 2.80 to 2.99 Å"}, "shortest_distances_of_other_pairs_Å": {"Ba–Tc": 3.47, "Ba–Cu": 3.49, "Cu–Tc": 3.95, "Ba–Ba": 3.96}, "lowest_mixture_of_other_formulas": [{"formula": "Ba2TcO5", "space_group": "Pnma", "share_of_atoms": 0.533, "formation_energy_eV_per_atom": -2.466, "structure_is_by_analogy": true}, {"formula": "BaTcO3", "space_group": "P6_3/mmc", "share_of_atoms": 0.333, "formation_energy_eV_per_atom": -2.416, "structure_is_from": "the Materials Project"}, {"formula": "CuO", "space_group": "C2/c", "share_of_atoms": 0.133, "formation_energy_eV_per_atom": -0.771, "structure_is_from": "the Materials Project"}], "energy_above_that_mixture_meV_per_atom": 17}, "notes_on_the_results": {"notes": ["The states at the Fermi level are averaged over about 0.1 eV. Its bands overlap so little that this average may be what gives it most of them, so they and the Sommerfeld coefficient are only rough.", "The crystal's relaxation began in space group P-3m1 with 15 atoms in the primitive cell, and didn't keep that symmetry.", "Through its 12 O, Ba1 shares faces with 6 Ba, 2 Cu and 6 Tc, and corners with 12 Ba. Through its 12 O, Ba2 shares faces with 6 Ba, 3 Cu and 5 Tc, and corners with 12 Ba. Through its 6 O, Cu shares faces with 8 Ba, and corners with 6 Tc. Through its 6 O, Tc shares faces with 8 Ba, and corners with 3 Cu and 3 Tc (Tc–O–Tc 180°).", "The magnetic order is undecided, since the states that were compared may fill their orbitals differently.", "Against the structure on which the magnetic orders were first compared, the lowest one's relaxation strains the crystal by up to 3.6% and shifts atoms by up to 0.13 Å.", "Any gap is under 0.05 eV, as the valence and conduction bands touch or nearly do. They are at most 0.01 eV apart."]}, "run_times": {"relaxation_and_ground_state": ["The learned potential PET-MAD, first guess at the structure, which DFT may not use (15 atoms): 12 s on 4 vCPUs (AMD EPYC).", "r²SCAN single point, 6 runs (15 atoms): from 5 s (144 k-points, light settings) to 12 s (144 k-points, spin-polarised, light settings) on 4 vCPUs (AMD EPYC), summing to 49 s.", "r²SCAN single point, 20 runs (spin-polarised): from 4 s (15 atoms, 100 k-points, light settings) to 3.0 min (60 atoms, 96 k-points, light settings) on 16 vCPUs, summing to 10 min.", "r²SCAN relaxation, 3 runs (spin-polarised): from 27 s (15 atoms, 243 k-points, 7 steps) to 3.4 min (30 atoms, 108 k-points, 5 steps) on 16 vCPUs (Intel Xeon), summing to 5.7 min.", "r²SCAN single point with band energies (30 atoms, 288 k-points, bands at 180 k-points, spin-polarised): 3.4 min on 16 vCPUs (Intel Xeon).", "Together these used 5.2 vCPU-hours."]}}